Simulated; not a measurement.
{"formula": "Ca2Au2Bi", "space_group": "Cmmm", "property": "Bader charges", "method": {"name": "r²SCAN+rVV10, with Bader's analysis of the density", "program": "our DFT code", "known_error": "In our tests on over 100 crystals, our DFT code's and VASP's mean charges of an element differed by 0.01 e in the median, and by about 0.3 e at most, in perchlorates, where our DFT code's match a calculation with all the electrons."}, "notes": ["A Bader charge is not an oxidation state: in a salt it's usually smaller, and in an alloy it also counts how the atoms share the space.", "Our own script averages the atoms' charges, and gives any maximum of the density on a bond between two like atoms of a non-metal or metalloid to those atoms.", "Electrons between the atoms, as in an electride, count as an atom's unless the density has a maximum there.", "The values leave out spin–orbit coupling."], "values": {"mean_charges_e": {"Ca": 1.41, "Au": -0.96, "Bi": -0.91}, "mean_basin_volumes_Å3": {"Ca": 14.2, "Au": 27.5, "Bi": 40.7}}, "structure": {"cell": {"a": 4.617, "b": 14.968, "c": 3.591}, "sites": [["Ca", "4i", 0, 0.1301, 0], ["Au", "4j", 0, 0.2998, 0.5], ["Bi", "2c", 0.5, 0, 0.5]], "relaxed_in": "r²SCAN+rVV10", "starting_structure": "a calculated one from the Open Quantum Materials Database"}, "ground_state": {"method": "r²SCAN+rVV10", "program": "our DFT code", "energy_above_hull_meV_per_atom": 0, "magnetic_order": "none"}, "run_times": {"this_property": ["Our DFT code, r²SCAN+rVV10 single point with Bader charges (5 atoms, 756 k-points): 20 s on 4 vCPUs (AMD EPYC)."]}}